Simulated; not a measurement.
{"formula": "Am6ReO12", "space_group": "R-3", "property": "magnetic ground state among collinear orders", "method": {"name": "r²SCAN", "program": "dft", "known_error": "On compounds of Ce, Yb and the actinides in our tests, it told rightly whether a magnet has a net moment or is an antiferromagnet in 29 of 41, and gave moments to 30 of 43 that have no magnetic order."}, "notes": ["The moments are spins alone, and a site's is that within a sphere whose radius is about 0.4 of its atom's shortest bond. That holds only a third to three quarters of a 4d or 5d ion's spin.", "A label such as O1 counts that element's sites, in the structure's order.", "The polarisation is averaged over about 0.1 eV.", "Nearly all the compounds of Am from which the hull is built are copies of like elements' compounds, so a missing competing phase is likelier than usual.", "A partly filled 5f shell has several states in r²SCAN, and a calculation can end in one that is up to 0.1 eV per atom above the lowest, with another gap and another ranking of the magnetic orders. In our tests against measurement, r²SCAN bound trivalent americium too weakly, by about 0.8 eV for each Am atom, and tetravalent by 0.4. So it can make americium divalent where it really isn't.", "The moments on americium are the spins alone, without the orbital moment. In trivalent americium, the usual kind, the orbital moment cancels the spin, so americium may really have no moment.", "Without a U, r²SCAN can turn an insulating oxide or halide with moments into a metal.", "r²SCAN can give a metal moments that are too large, or that the real one lacks, and can choose the wrong order."], "caution": "Some of these results are doubtful; see the notes after them.", "values": {"magnetic_order": "ferromagnetic", "kind_of_order_is_decided_in_this_method": true, "net_moment_μB_per_formula_unit": 37.0, "magnetisation_T": 1.56, "site_moments_μB": {"Am": 5.25, "Re": 0.86, "O1": -0.1}, "spin_polarisation_at_fermi_level_percent": 100, "whole_band_gap_of_the_insulating_spin_eV": 3.91, "list_of_orders": [{"order": "parallel spins", "energy_meV_per_magnetic_atom": 0}, {"order": "spins opposed in none of the Am–Re pairs at 3.64 Å, half of the Am–Am pairs at 3.72 Å and half of the Am–Re pairs at 4.07 Å", "energy_meV_per_magnetic_atom": 12.7}, {"order": "spins opposed in none of the Am–Re pairs at 3.64 Å, 1/3 of the Am–Am pairs at 3.72 Å and 1/3 of the Am–Re pairs at 4.07 Å", "energy_meV_per_magnetic_atom": 20}, {"order": "spins opposed in all of the Am–Re pairs at 3.64 Å, all of the Am–Am pairs at 3.72 Å and none of the Am–Re pairs at 4.07 Å (0.6 μB on Re)", "energy_meV_per_magnetic_atom": 26}]}, "structure": {"cell": {"a": 9.988, "c": 9.592}, "sites": [["Am", "18f", 0.0482, 0.2561, 0.6538], ["Re", "3a", 0, 0, 0], ["O", "18f", 0.0345, 0.226, 0.402], ["O", "18f", 0.0419, 0.1861, 0.8942]], "relaxed_in": "r²SCAN", "starting_structure": "a guess, made by putting other elements into another crystal's structure, with its cell estimated from like compounds, by learned potentials and a fit to DFT's volumes"}, "ground_state": {"method": "r²SCAN", "program": "dft", "energy_above_hull_meV_per_atom": 23}, "notes_on_the_results": {"notes": ["By their coarse meshes of k-points, the list's energies can be several meV off.", "This is the lowest state found from ten collinear starts. The list's distances and energies, per Am or Re atom, are from rougher runs with fewer k-points, on the structure relaxed from parallel spins. With the two compared states relaxed and with the full k-points, the best other state of short period (spins opposed in all of the Am–Re pairs at 3.64 Å, half of Am–Am at 3.72 Å and half of Am–Re at 4.07 Å) lies 18.5 meV per Am or Re atom higher. An order that turns over less often, as with two layers up and two down, or unevenly, as with one spin in four, lies closer to parallel spins, at +12.7 meV per Am or Re atom in the rougher runs, but isn't counted as the best other state. The list leaves out further states, from +28 up.", "The Re ions lie on a symmetry axis and, by a rough count from the net moment, may have their d level partly filled, and no run started from a Jahn–Teller distortion that alternates from ion to ion. So r²SCAN could have missed a gap that needs such a distortion, or an order of the orbitals or charges.", "It is a half-metal, with its gap in the minority spin. r²SCAN puts the filled 5f levels of americium too high and the empty ones too low, which can close a gap, and then makes its magnetic order and spin polarisation unreliable.", "Its bands and formation energy have no values with spin–orbit coupling, since the run with it ended with other moments than the run without, which may or may not be the coupling's doing.", "The sizes of their spin moments in μB with the coupling, and in brackets without it, are: Am 5.06 (5.25), Re 0.00 (0.86), net 34.18 (37.00) per formula unit.", "The ground state leaves out spin–orbit coupling, which is strong on Re, and can change or remove the moments, and with them the order and any gap."]}}